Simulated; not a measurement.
{"material": "amorphous Nd₀.₇Dy₀.₃O₁.₅ on InAs", "family": "amorphous insulators on silicon, germanium and other cubic channels", "design": {"channel": "InAs", "host": "Nd", "guest": "Dy", "share": 0.3, "nitrogen": 0}, "what": "one periodic stack of amorphous Nd₀.₇Dy₀.₃O₁.₅ and InAs(001), with two interfaces", "formula": "Dy17In48Nd39As40O96", "method": "A stack is periodic, with two abrupt interfaces on InAs(001), and has no native oxide, interlayer, hydrogen or fixed charge. Both of the channel's faces end in In. The insulator has just enough extra anions to take the electrons of the faces' cut bonds. The insulator was melted and quenched between the faces by the learned potential PET-MAD, with every mass set to 25 u, under restraints that keep the channel whole, its back bonds free of anions, the anions apart and the film unpolarised. Then r²SCAN relaxed it for up to about eight steps at one k-point, with the channel's inner planes held, and lined up the two sides by the potentials at their atoms. The insulator's edges are medians over 6 cells of the glass alone, which PET-MAD quenched and r²SCAN relaxed. They are from PBE0 with 1/ε∞ of exact exchange, in one snapshot of PET-MAD's zero-point and 300 K vibrations. The channel's edges are HSE06's at r²SCAN's lattice, with the valence edge raised as spin–orbit coupling raises r²SCAN's. The code is our DFT code, but for the channel's lattice and spin–orbit shift and the glass's ε∞, which are VASP's.", "check_against_measurements": {"summary": "This method failed its check, against internal photoemission from one group on 12 channels and photoemission from seven groups on silicon. Between channels, a change in the insulator's conduction edge over the channel's valence edge was 0.68 eV off (root mean square), where 0.5 was allowed and predicting no change gives 0.70. A change of insulator was 0.69 eV off for electrons, against 0.64, and 0.87 for holes, against 0.92. Without silica, both were about twice as far off as predicting no change. Against internal photoemission, the conduction edges of insulators other than silica lay 0.5 eV too low on silicon, on average, and 0.5 eV too high on germanium. Barriers for holes were 0.7 eV too high on average, and Al₂O₃'s and HfO₂'s on silicon 0.9 to 2.3 eV too high. Nine of the alloy channels weren't compared, SiGe among them. The channel's gap, which the barrier for electrons subtracts, is unchecked, as are the density, the permittivity and the bonds.", "properties": {}}, "known_limit": "Where our DFT code holds a lanthanide's 4f shell in the core, it uses pslibrary's PAW files with an added f projector. That projector was set by agreement with VASP, so a repeat in VASP isn't wholly independent.", "caveats": ["The potential feels no long-range field, and it sets where the ions near the interface end up, and so the interface's dipole. Melting eight pairs again in r²SCAN moved their mean barriers by up to 0.7 eV, and the standard errors leave that out.", "A stack has a gap if r²SCAN gives it over 0.3 eV at its one k-point. The others are averaged in, and the mean is unsound if they are the majority.", "The learned potential treated Dy as Y. DFT has Dy with its 4f shell in the core, so the edges leave out any 4f levels.", "The learned potential treated Nd as La. DFT has Nd with its 4f shell in the core, so the edges leave out any 4f levels.", "By our own rule, a cell is partly crystallised if its cations' strongest Bragg peak is over half a perfect crystal's. Glassy ones have 0.15 to 0.4 of it, and some lie between.", "The hybrid's gaps of these glasses can miss those of real films by about 2 eV either way. Silica's is 9.9 eV against a measured 8.9 (Afanas'ev and Stesmans, 2000)."], "this_stack": {"electron_barrier_ev": 3.107, "hole_barrier_ev": 1.682, "r2scan_gap_at_one_k_point_ev": 1.294}, "mean_of_all_stacks": {"electron_barrier_ev": 3.007, "hole_barrier_ev": 1.781, "percent_with_a_gap": 100.0}, "partly_crystallised": false, "strongest_bragg_peak_of_the_cations": 0.364, "mean_atom_of_the_channel_faces": {"bonds_to_insulator_anions": 2.375, "bonds_to_insulator_cations": 0.0, "bonds_along_the_face": 0.0, "share_with_under_four_bonds": 0.0}, "largest_force_left_ev_angstrom": 0.126, "quench_ps": 13.8, "structure_from_learned_potential": {"lattice_angstrom": [[12.219, 0.0, 0.0], [0.0, 12.219, 0.0], [0.0, 0.0, 34.176]], "sites_fractional": [["In", 0.9865, 0.9879, 0.4466], ["In", 0.2919, 0.278, 0.4386], ["In", 0.0391, 0.5347, 0.4425], ["In", 0.2523, 0.7549, 0.4489], ["In", 0.5603, 0.0118, 0.4686], ["In", 0.7255, 0.2539, 0.4472], ["In", 0.4983, 0.4993, 0.459], ["In", 0.7931, 0.7725, 0.4417], ["As", 0.1374, 0.383, 0.4005], ["As", 0.3955, 0.113, 0.4065], ["As", 0.1333, 0.8854, 0.4022], ["As", 0.3904, 0.6342, 0.4074], ["As", 0.6173, 0.3878, 0.4029], ["As", 0.8735, 0.1338, 0.4061], ["As", 0.6362, 0.8884, 0.4078], ["As", 0.8883, 0.6258, 0.3992], ["In", 0.0027, 0.2523, 0.3575], ["In", 0.2607, 0.0107, 0.3577], ["In", 0.0102, 0.7596, 0.3559], ["In", 0.2636, 0.5137, 0.357], ["In", 0.5007, 0.2502, 0.3585], ["In", 0.7547, 0.0076, 0.3575], ["In", 0.5074, 0.7586, 0.359], ["In", 0.7501, 0.4986, 0.3573], ["As", 0.125, 0.125, 0.3128], ["As", 0.375, 0.375, 0.3128], ["As", 0.125, 0.625, 0.3128], ["As", 0.375, 0.875, 0.3128], ["As", 0.625, 0.125, 0.3128], ["As", 0.875, 0.375, 0.3128], ["As", 0.625, 0.625, 0.3128], ["As", 0.875, 0.875, 0.3128], ["In", 0.0, 0.0, 0.2681], ["In", 0.25, 0.25, 0.2681], ["In", 0.0, 0.5, 0.2681], ["In", 0.25, 0.75, 0.2681], ["In", 0.5, 0.0, 0.2681], ["In", 0.75, 0.25, 0.2681], ["In", 0.5, 0.5, 0.2681], ["In", 0.75, 0.75, 0.2681], ["As", 0.125, 0.375, 0.2235], ["As", 0.375, 0.125, 0.2235], ["As", 0.125, 0.875, 0.2235], ["As", 0.375, 0.625, 0.2235], ["As", 0.625, 0.375, 0.2235], ["As", 0.875, 0.125, 0.2235], ["As", 0.625, 0.875, 0.2235], ["As", 0.875, 0.625, 0.2235], ["In", 0.0, 0.25, 0.1788], ["In", 0.25, 0.0, 0.1788], ["In", 0.0, 0.75, 0.1788], ["In", 0.25, 0.5, 0.1788], ["In", 0.5, 0.25, 0.1788], ["In", 0.75, 0.0, 0.1788], ["In", 0.5, 0.75, 0.1788], ["In", 0.75, 0.5, 0.1788], ["As", 0.125, 0.125, 0.1341], ["As", 0.375, 0.375, 0.1341], ["As", 0.125, 0.625, 0.1341], ["As", 0.375, 0.875, 0.1341], ["As", 0.625, 0.125, 0.1341], ["As", 0.875, 0.375, 0.1341], ["As", 0.625, 0.625, 0.1341], ["As", 0.875, 0.875, 0.1341], ["In", 0.0007, 0.9988, 0.089], ["In", 0.2453, 0.2572, 0.0888], ["In", 0.0, 0.5002, 0.0867], ["In", 0.2531, 0.7476, 0.0887], ["In", 0.4983, 0.0008, 0.0909], ["In", 0.7548, 0.247, 0.0908], ["In", 0.4955, 0.5037, 0.0902], ["In", 0.7596, 0.7435, 0.0898], ["As", 0.1378, 0.3906, 0.0394], ["As", 0.3785, 0.131, 0.0469], ["As", 0.1307, 0.8769, 0.0428], ["As", 0.3741, 0.6223, 0.0396], ["As", 0.6378, 0.3874, 0.0496], ["As", 0.8745, 0.1239, 0.0422], ["As", 0.6319, 0.8771, 0.047], ["As", 0.871, 0.6236, 0.039], ["In", 0.014, 0.2501, 0.0016], ["In", 0.2477, 0.0192, 0.0016], ["In", 0.0108, 0.7466, 0.9993], ["In", 0.2373, 0.5372, 0.983], ["In", 0.5144, 0.2605, 0.0103], ["In", 0.7141, 0.0243, 0.0001], ["In", 0.5354, 0.7274, 0.0046], ["In", 0.7464, 0.4847, 0.9918], ["O", 0.5743, 0.4409, 0.6338], ["O", 0.2123, 0.0518, 0.5604], ["Nd", 0.1087, 0.3286, 0.7885], ["O", 0.8038, 0.8232, 0.8763], ["O", 0.0471, 0.8769, 0.5684], ["O", 0.8165, 0.4195, 0.573], ["O", 0.3438, 0.9758, 0.9544], ["O", 0.8435, 0.3455, 0.6572], ["Dy", 0.4697, 0.929, 0.823], ["O", 0.1191, 0.1145, 0.9818], ["O", 0.3494, 0.3243, 0.6429], ["O", 0.8072, 0.4046, 0.8179], ["O", 0.5111, 0.3765, 0.8144], ["O", 0.4282, 0.162, 0.5826], ["O", 0.6992, 0.6032, 0.8341], ["Nd", 0.5196, 0.4903, 0.5666], ["O", 0.8838, 0.3801, 0.9798], ["Nd", 0.5253, 0.7416, 0.7382], ["O", 0.6793, 0.8978, 0.6869], ["O", 0.5907, 0.3088, 0.5592], ["Nd", 0.5338, 0.0001, 0.5705], ["O", 0.2128, 0.5129, 0.6813], ["O", 0.9702, 0.2401, 0.5502], ["O", 0.5432, 0.7655, 0.8141], ["O", 0.0948, 0.6268, 0.9691], ["O", 0.4671, 0.929, 0.7542], ["Nd", 0.1993, 0.0097, 0.855], ["Nd", 0.3681, 0.2556, 0.8342], ["Dy", 0.9795, 0.0225, 0.9533], ["Dy", 0.0397, 0.5333, 0.7063], ["O", 0.3485, 0.5964, 0.9389], ["Nd", 0.876, 0.5541, 0.8574], ["O", 0.6202, 0.5205, 0.5019], ["O", 0.3451, 0.0702, 0.8107], ["O", 0.7933, 0.0304, 0.9456], ["O", 0.5171, 0.1593, 0.7334], ["Nd", 0.0158, 0.2757, 0.4893], ["O", 0.141, 0.9706, 0.7326], ["O", 0.8607, 0.5614, 0.718], ["Dy", 0.4647, 0.2443, 0.5205], ["O", 0.2926, 0.1612, 0.8916], ["Nd", 0.965, 0.0146, 0.7835], ["Dy", 0.5676, 0.7083, 0.512], ["O", 0.0547, 0.883, 0.826], ["O", 0.6051, 0.8959, 0.5137], ["O", 0.3403, 0.6909, 0.7234], ["Dy", 0.5023, 0.4852, 0.9459], ["O", 0.9345, 0.8321, 0.9526], ["Nd", 0.1964, 0.805, 0.698], ["O", 0.737, 0.7105, 0.4936], ["O", 0.5343, 0.5588, 0.7664], ["Dy", 0.7333, 0.7907, 0.8121], ["O", 0.215, 0.2377, 0.4916], ["O", 0.2731, 0.2775, 0.7655], ["O", 0.1513, 0.4102, 0.5834], ["Nd", 0.6516, 0.0171, 0.7419], ["Dy", 0.1791, 0.5627, 0.6187], ["O", 0.0457, 0.0707, 0.4955], ["Nd", 0.8163, 0.529, 0.5201], ["Nd", 0.54, 0.3446, 0.7494], ["O", 0.7905, 0.1144, 0.7069], ["Nd", 0.1403, 0.268, 0.9052], ["Nd", 0.2342, 0.553, 0.8798], ["Nd", 0.6069, 0.7672, 0.6291], ["O", 0.0615, 0.353, 0.7181], ["O", 0.9534, 0.2117, 0.7771], ["O", 0.1544, 0.7359, 0.6367], ["Nd", 0.9723, 0.3594, 0.6074], ["Nd", 0.4066, 0.8344, 0.9187], ["O", 0.3952, 0.4168, 0.7181], ["O", 0.227, 0.3814, 0.8529], ["O", 0.8305, 0.9016, 0.7648], ["O", 0.9611, 0.2032, 0.9408], ["O", 0.4353, 0.0627, 0.507], ["Dy", 0.9878, 0.8228, 0.8836], ["O", 0.7084, 0.7141, 0.7535], ["Nd", 0.7979, 0.8668, 0.5382], ["Nd", 0.2461, 0.8612, 0.5907], ["O", 0.5664, 0.6445, 0.6789], ["O", 0.0013, 0.4697, 0.4968], ["Nd", 0.0674, 0.7068, 0.7943], ["Nd", 0.4197, 0.5305, 0.6638], ["Dy", 0.064, 0.7528, 0.5201], ["Dy", 0.1039, 0.05, 0.6714], ["Dy", 0.0239, 0.0647, 0.5649], ["O", 0.8457, 0.044, 0.5622], ["O", 0.3251, 0.8692, 0.8603], ["O", 0.5201, 0.9722, 0.8889], ["Dy", 0.2438, 0.3283, 0.6977], ["O", 0.6572, 0.127, 0.6095], ["O", 0.6383, 0.1576, 0.4888], ["O", 0.0013, 0.5454, 0.6397], ["O", 0.6483, 0.9674, 0.8136], ["O", 0.2366, 0.1559, 0.6897], ["O", 0.0581, 0.161, 0.6215], ["O", 0.8671, 0.0615, 0.8385], ["Dy", 0.517, 0.5924, 0.8291], ["O", 0.3322, 0.604, 0.8251], ["O", 0.4195, 0.3524, 0.4689], ["O", 0.1664, 0.4353, 0.9375], ["O", 0.0434, 0.7166, 0.7243], ["O", 0.8538, 0.5981, 0.9258], ["O", 0.1209, 0.5268, 0.7721], ["O", 0.0714, 0.9673, 0.905], ["O", 0.9468, 0.9112, 0.66], ["Dy", 0.7794, 0.2429, 0.949], ["Nd", 0.8462, 0.7765, 0.7111], ["O", 0.9152, 0.8563, 0.4761], ["Nd", 0.3128, 0.5421, 0.762], ["O", 0.57, 0.8054, 0.9514], ["O", 0.3583, 0.5648, 0.6017], ["O", 0.6744, 0.3936, 0.9413], ["Nd", 0.7477, 0.5102, 0.6621], ["O", 0.794, 0.6966, 0.6474], ["O", 0.9799, 0.4057, 0.8866], ["Nd", 0.2477, 0.509, 0.5275], ["Nd", 0.4515, 0.1323, 0.9273], ["Nd", 0.7864, 0.017, 0.643], ["O", 0.8203, 0.3184, 0.4914], ["O", 0.6088, 0.6662, 0.5695], ["O", 0.4382, 0.3217, 0.9609], ["Nd", 0.9639, 0.7401, 0.6164], ["O", 0.9066, 0.6996, 0.5501], ["O", 0.3648, 0.3688, 0.5502], ["O", 0.2246, 0.8452, 0.5003], ["O", 0.7019, 0.8972, 0.596], ["O", 0.1442, 0.6389, 0.4725], ["O", 0.0952, 0.1876, 0.8433], ["O", 0.7551, 0.2178, 0.8877], ["O", 0.5099, 0.4997, 0.8855], ["O", 0.5214, 0.2167, 0.874], ["Nd", 0.8627, 0.2834, 0.7197], ["Nd", 0.2546, 0.2428, 0.592], ["O", 0.6234, 0.1565, 0.9773], ["O", 0.0605, 0.6608, 0.8656], ["O", 0.8913, 0.6685, 0.8016], ["Dy", 0.7474, 0.5425, 0.7696], ["Nd", 0.7532, 0.752, 0.9392], ["Nd", 0.6362, 0.3635, 0.8666], ["Nd", 0.7125, 0.0255, 0.8751], ["Nd", 0.2434, 0.0401, 0.4959], ["Dy", 0.9887, 0.4901, 0.9444], ["O", 0.2225, 0.9421, 0.6494], ["O", 0.7074, 0.4021, 0.7278], ["O", 0.4141, 0.5971, 0.5069], ["O", 0.6287, 0.6033, 0.9753], ["Nd", 0.5324, 0.2552, 0.6282], ["O", 0.4432, 0.8654, 0.5989], ["Nd", 0.9046, 0.2458, 0.8457], ["Nd", 0.7633, 0.2272, 0.5505], ["Nd", 0.3353, 0.076, 0.7418], ["O", 0.1592, 0.6544, 0.5598]]}, "structure_after_r2scan": {"lattice_angstrom": [[12.219, 0.0, 0.0], [0.0, 12.219, 0.0], [0.0, 0.0, 34.176]], "sites_fractional": [["In", 0.9785, 0.9803, 0.4506], ["In", 0.281, 0.2658, 0.4422], ["In", 0.0288, 0.5248, 0.4458], ["In", 0.2373, 0.7433, 0.4506], ["In", 0.554, 0.999, 0.4698], ["In", 0.7185, 0.2427, 0.4494], ["In", 0.4922, 0.4885, 0.4617], ["In", 0.7854, 0.7629, 0.4449], ["As", 0.1318, 0.3771, 0.4027], ["As", 0.3903, 0.1081, 0.4068], ["As", 0.1253, 0.8806, 0.4038], ["As", 0.3841, 0.6282, 0.4096], ["As", 0.6148, 0.3824, 0.4046], ["As", 0.8689, 0.1266, 0.4072], ["As", 0.6326, 0.8814, 0.4087], ["As", 0.8851, 0.6222, 0.4003], ["In", 0.9987, 0.248, 0.3591], ["In", 0.2555, 0.006, 0.3589], ["In", 0.0056, 0.7556, 0.357], ["In", 0.2588, 0.5085, 0.3589], ["In", 0.4967, 0.2465, 0.3599], ["In", 0.7508, 0.0026, 0.3586], ["In", 0.5019, 0.7533, 0.3606], ["In", 0.7471, 0.4948, 0.3587], ["As", 0.125, 0.125, 0.3128], ["As", 0.375, 0.375, 0.3128], ["As", 0.125, 0.625, 0.3128], ["As", 0.375, 0.875, 0.3128], ["As", 0.625, 0.125, 0.3128], ["As", 0.875, 0.375, 0.3128], ["As", 0.625, 0.625, 0.3128], ["As", 0.875, 0.875, 0.3128], ["In", 0.0, 0.0, 0.2681], ["In", 0.25, 0.25, 0.2681], ["In", 0.0, 0.5, 0.2681], ["In", 0.25, 0.75, 0.2681], ["In", 0.5, 0.0, 0.2681], ["In", 0.75, 0.25, 0.2681], ["In", 0.5, 0.5, 0.2681], ["In", 0.75, 0.75, 0.2681], ["As", 0.125, 0.375, 0.2235], ["As", 0.375, 0.125, 0.2235], ["As", 0.125, 0.875, 0.2235], ["As", 0.375, 0.625, 0.2235], ["As", 0.625, 0.375, 0.2235], ["As", 0.875, 0.125, 0.2235], ["As", 0.625, 0.875, 0.2235], ["As", 0.875, 0.625, 0.2235], ["In", 0.0, 0.25, 0.1788], ["In", 0.25, 0.0, 0.1788], ["In", 0.0, 0.75, 0.1788], ["In", 0.25, 0.5, 0.1788], ["In", 0.5, 0.25, 0.1788], ["In", 0.75, 0.0, 0.1788], ["In", 0.5, 0.75, 0.1788], ["In", 0.75, 0.5, 0.1788], ["As", 0.125, 0.125, 0.1341], ["As", 0.375, 0.375, 0.1341], ["As", 0.125, 0.625, 0.1341], ["As", 0.375, 0.875, 0.1341], ["As", 0.625, 0.125, 0.1341], ["As", 0.875, 0.375, 0.1341], ["As", 0.625, 0.625, 0.1341], ["As", 0.875, 0.875, 0.1341], ["In", 1.0, 0.9969, 0.087], ["In", 0.2454, 0.2564, 0.0881], ["In", 0.9987, 0.4989, 0.0849], ["In", 0.2534, 0.7456, 0.0869], ["In", 0.499, 0.9987, 0.0901], ["In", 0.7524, 0.2488, 0.0886], ["In", 0.497, 0.5014, 0.0877], ["In", 0.7593, 0.7429, 0.0885], ["As", 0.1307, 0.3796, 0.0379], ["As", 0.3748, 0.1262, 0.047], ["As", 0.1249, 0.8687, 0.0405], ["As", 0.3669, 0.6144, 0.0376], ["As", 0.6383, 0.3866, 0.0451], ["As", 0.8656, 0.1155, 0.041], ["As", 0.6252, 0.8688, 0.0458], ["As", 0.8608, 0.6128, 0.038], ["In", 0.0041, 0.2381, 0.9985], ["In", 0.2428, 0.0153, 0.001], ["In", 0.0008, 0.7329, 0.9973], ["In", 0.2239, 0.5176, 0.9802], ["In", 0.5138, 0.2505, 0.0085], ["In", 0.7058, 0.0107, 0.9968], ["In", 0.5316, 0.7158, 0.0023], ["In", 0.7417, 0.4758, 0.9804], ["O", 0.5669, 0.4307, 0.6331], ["O", 0.2008, 0.0336, 0.5643], ["Nd", 0.1013, 0.3095, 0.7875], ["O", 0.7899, 0.8024, 0.8744], ["O", 0.0283, 0.864, 0.5702], ["O", 0.8065, 0.408, 0.5806], ["O", 0.3448, 0.973, 0.9557], ["O", 0.8537, 0.3222, 0.6602], ["Dy", 0.4618, 0.9189, 0.8235], ["O", 0.1106, 0.1029, 0.9796], ["O", 0.3359, 0.3046, 0.6412], ["O", 0.7943, 0.3834, 0.8179], ["O", 0.5002, 0.3646, 0.8123], ["O", 0.4167, 0.1481, 0.5786], ["O", 0.6819, 0.5806, 0.8311], ["Nd", 0.5137, 0.4749, 0.5657], ["O", 0.8779, 0.3634, 0.9758], ["Nd", 0.4957, 0.7308, 0.7389], ["O", 0.663, 0.8791, 0.687], ["O", 0.5834, 0.296, 0.5595], ["Nd", 0.522, 0.9823, 0.5709], ["O", 0.2032, 0.5009, 0.6821], ["O", 0.9559, 0.2267, 0.5547], ["O", 0.5275, 0.7515, 0.815], ["O", 0.0808, 0.6092, 0.9677], ["O", 0.4657, 0.9197, 0.7544], ["Nd", 0.1894, 0.9971, 0.8525], ["Nd", 0.356, 0.245, 0.8336], ["Dy", 0.9749, 0.0071, 0.9501], ["Dy", 0.0261, 0.5122, 0.7073], ["O", 0.3316, 0.5696, 0.9357], ["Nd", 0.8571, 0.5339, 0.8556], ["O", 0.6152, 0.5059, 0.5049], ["O", 0.3357, 0.0601, 0.8104], ["O", 0.7875, 0.0183, 0.943], ["O", 0.5196, 0.1504, 0.7382], ["Nd", 0.0056, 0.2687, 0.4958], ["O", 0.09, 0.9587, 0.7301], ["O", 0.8477, 0.5412, 0.7158], ["Dy", 0.4598, 0.2289, 0.5199], ["O", 0.2795, 0.1453, 0.8902], ["Nd", 0.9518, 0.9918, 0.7797], ["Dy", 0.561, 0.6978, 0.5157], ["O", 0.0496, 0.8645, 0.8217], ["O", 0.6018, 0.8854, 0.5151], ["O", 0.2968, 0.7042, 0.7372], ["Dy", 0.4895, 0.4698, 0.9428], ["O", 0.9213, 0.8165, 0.9507], ["Nd", 0.1646, 0.7969, 0.701], ["O", 0.7291, 0.6965, 0.4957], ["O", 0.493, 0.5499, 0.7644], ["Dy", 0.7139, 0.7692, 0.8101], ["O", 0.2054, 0.2244, 0.4953], ["O", 0.2705, 0.2689, 0.766], ["O", 0.1413, 0.4022, 0.5821], ["Nd", 0.6488, 0.9939, 0.7431], ["Dy", 0.1645, 0.5527, 0.6209], ["O", 0.0355, 0.0646, 0.4991], ["Nd", 0.8048, 0.5211, 0.5267], ["Nd", 0.5247, 0.3376, 0.7484], ["O", 0.7819, 0.0934, 0.7073], ["Nd", 0.1278, 0.2517, 0.9014], ["Nd", 0.2142, 0.5348, 0.8775], ["Nd", 0.597, 0.7468, 0.6301], ["O", 0.0548, 0.3306, 0.7182], ["O", 0.9407, 0.1911, 0.7768], ["O", 0.1349, 0.7226, 0.6397], ["Nd", 0.972, 0.3417, 0.6094], ["Nd", 0.4076, 0.8393, 0.9184], ["O", 0.3828, 0.4042, 0.7152], ["O", 0.2123, 0.3633, 0.8515], ["O", 0.8121, 0.8793, 0.7631], ["O", 0.9549, 0.1866, 0.9364], ["O", 0.4248, 0.0438, 0.5065], ["Dy", 0.9759, 0.8128, 0.8778], ["O", 0.6832, 0.6913, 0.7517], ["Nd", 0.7878, 0.8559, 0.5416], ["Nd", 0.2293, 0.8464, 0.5951], ["O", 0.5004, 0.6581, 0.6775], ["O", 0.9736, 0.4622, 0.498], ["Nd", 0.0501, 0.6812, 0.7929], ["Nd", 0.4087, 0.5071, 0.6599], ["Dy", 0.0503, 0.7411, 0.5232], ["Dy", 0.1055, 0.0543, 0.6747], ["Dy", 0.0136, 0.0511, 0.5679], ["O", 0.8345, 0.0311, 0.5639], ["O", 0.3191, 0.8641, 0.8613], ["O", 0.5156, 0.9656, 0.8887], ["Dy", 0.2365, 0.3127, 0.6978], ["O", 0.6424, 0.1109, 0.6097], ["O", 0.6268, 0.147, 0.4897], ["O", 0.9884, 0.5272, 0.6404], ["O", 0.6413, 0.9499, 0.8134], ["O", 0.2429, 0.1375, 0.6947], ["O", 0.0659, 0.1605, 0.6216], ["O", 0.8679, 0.0339, 0.8404], ["Dy", 0.4967, 0.5756, 0.8277], ["O", 0.3124, 0.581, 0.8251], ["O", 0.4149, 0.3394, 0.4687], ["O", 0.151, 0.4143, 0.9357], ["O", 0.0193, 0.697, 0.725], ["O", 0.828, 0.5698, 0.9263], ["O", 0.1043, 0.5047, 0.7724], ["O", 0.0665, 0.9481, 0.9027], ["O", 0.9071, 0.8708, 0.6572], ["Dy", 0.771, 0.2249, 0.944], ["Nd", 0.8257, 0.751, 0.7101], ["O", 0.9036, 0.8498, 0.4794], ["Nd", 0.2965, 0.5325, 0.7597], ["O", 0.5706, 0.7982, 0.9506], ["O", 0.3415, 0.5448, 0.5978], ["O", 0.6645, 0.374, 0.9365], ["Nd", 0.7529, 0.4782, 0.6565], ["O", 0.7709, 0.6677, 0.647], ["O", 0.9652, 0.3869, 0.8825], ["Nd", 0.2492, 0.5093, 0.5339], ["Nd", 0.4406, 0.128, 0.9248], ["Nd", 0.7646, 0.9935, 0.6456], ["O", 0.8137, 0.2933, 0.4949], ["O", 0.6025, 0.647, 0.5717], ["O", 0.431, 0.3045, 0.9594], ["Nd", 0.9478, 0.7221, 0.6183], ["O", 0.8913, 0.6854, 0.5528], ["O", 0.3617, 0.3577, 0.5495], ["O", 0.2042, 0.8377, 0.5004], ["O", 0.6811, 0.8833, 0.5961], ["O", 0.1388, 0.6221, 0.4766], ["O", 0.0841, 0.1722, 0.841], ["O", 0.7421, 0.1971, 0.8832], ["O", 0.5033, 0.4816, 0.8833], ["O", 0.5072, 0.2071, 0.8717], ["Nd", 0.8463, 0.2617, 0.722], ["Nd", 0.2466, 0.2354, 0.5885], ["O", 0.6162, 0.1436, 0.9745], ["O", 0.0392, 0.6408, 0.8648], ["O", 0.8737, 0.6423, 0.7995], ["Dy", 0.7389, 0.5247, 0.7678], ["Nd", 0.7471, 0.7377, 0.9357], ["Nd", 0.6255, 0.3469, 0.863], ["Nd", 0.7094, 0.0067, 0.8735], ["Nd", 0.2329, 0.0269, 0.5016], ["Dy", 0.979, 0.4727, 0.9397], ["O", 0.2036, 0.93, 0.6527], ["O", 0.6943, 0.383, 0.7269], ["O", 0.4129, 0.5858, 0.5092], ["O", 0.6149, 0.5902, 0.9716], ["Nd", 0.5194, 0.2428, 0.6226], ["O", 0.425, 0.8486, 0.5959], ["Nd", 0.8943, 0.2222, 0.843], ["Nd", 0.756, 0.2112, 0.5537], ["Nd", 0.3529, 0.0727, 0.744], ["O", 0.1511, 0.6531, 0.5636]]}, "definitions": "The barrier for holes is the channel's valence edge less the insulator's, and that for electrons is the insulator's conduction edge less the channel's. By our own rule, the glass's valence edge passes over one filled level for every 20 anions, which in oxides usually puts it 0.2 to 0.7 eV under the highest, and with nitrogen can put it further. Its conduction edge passes over up to as many empty levels that are spread over fewer than ten atoms.", "run_times": ["r²SCAN and HSE06 on the channel's crystal in our DFT code (8 atoms): 52 s on 16 vCPUs (AMD EPYC).", "melt, quench and vibrations of the glass with PET-MAD, 6 runs (100 atoms): 1,893 to 3,154 s each on 4 vCPUs (AMD EPYC).", "r²SCAN relaxation of the glass in our DFT code, 6 runs (100 atoms): 210 to 644 s each on 16 vCPUs (Intel Xeon).", "levels of the glass in our DFT code, once with HSE06 and twice with dielectric-dependent PBE0, 6 runs (100 atoms): 318 to 732 s each on 16 vCPUs (Intel Xeon).", "melt and quench of the insulator on the channel with PET-MAD, 10 runs (240 atoms): 828 to 2,774 s each on 16 vCPUs (AMD EPYC, Intel Xeon).", "r²SCAN relaxation of the stack in our DFT code, 10 runs (240 atoms): 406 to 1,346 s each on 16 vCPUs (AMD EPYC, Intel Xeon)."]}